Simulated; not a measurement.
{"series": "A metal's adatom takes a ligand from the terrace and desorbs (the metal and its face: Pt on Pt(111); the atoms of that element that it already has: 1; its other ligands, which are O atoms: 0; the atoms of that element on the cell's terrace: 1)", "what_changes": "the element that it takes", "about": "These values are gathered from the members' own records, and the series may have further members that aren't given here. A pair of members is compared in the methods that have both. The methods disagree on it if two put it in opposite orders, each by more than any stated margin, and it's otherwise too close to tell if one is within that margin. Signs are counted likewise. A percentage is null where the mean size is within the margin. Agreement between methods doesn't show that they're right.", "quantities": [{"quantity": "the barrier to the ligand's uptake, from the lowest earlier minimum, in eV", "methods_and_checks": ["Plane-wave PAW DFT on slabs in the DFT code, with no zero-point terms. A learned potential proposed the structures, r²SCAN+rVV10 converged them, and any other method is a single point on those. This sort of step hasn't been checked against measurements. In a related check of 14 measured bonds of H, O, Cl and I atoms to metals, r²SCAN+rVV10 overbound by a mean 12% (28% in the four with a halogen), where RPBE erred by 5%. RPBE has no dispersion term, so can put a state that dispersion binds, as it does a large adsorbed molecule, far too high. The methods' agreement is therefore also counted without it. Each member's path starts from just one arrangement. So a difference of several tenths of an eV, or as much as a barrier itself, may only reflect the side from which the ligand comes, or a missed path."], "members": [{"member": "O", "note": "Its own record lists a doubt. It counts from a form of the surface 0.26 eV below the prepared one. The barrier counts from before a move of 2.7 Å to the path's start, whose own saddle wasn't located. Its path ends 0.89 eV above the lowest adsorbed product found. ", "r²SCAN+rVV10": 1.02, "rev-vdW-DF2": 0.96, "RPBE": 0.98}, {"member": "F", "note": "Its own record lists a doubt. Its path ends 0.40 eV above the lowest adsorbed product found.", "r²SCAN+rVV10": 0.28, "RPBE": 0.19}, {"member": "Cl", "note": "Its own record lists a doubt. The barrier's saddle is that of the approach across the terrace, with the new bond's atoms still 3.8 Å apart. Its path ends 0.35 eV above the lowest adsorbed product found.", "r²SCAN+rVV10": 0.29, "rev-vdW-DF2": 0.19, "RPBE": 0.05}, {"member": "Br", "note": "Its own record lists a doubt. The barrier counts from before a move of 2.1 Å to the path's start, whose own saddle wasn't located. ", "rev-vdW-DF2": 0.14, "RPBE": 0.12}]}, {"quantity": "the reaction energy of the ligand's uptake, to the lowest adsorbed product found, in eV", "methods_and_checks": ["Plane-wave PAW DFT on slabs in the DFT code, with no zero-point terms. A learned potential proposed the structures, r²SCAN+rVV10 converged them, and any other method is a single point on those. This sort of step hasn't been checked against measurements. In a related check of 14 measured bonds of H, O, Cl and I atoms to metals, r²SCAN+rVV10 overbound by a mean 12% (28% in the four with a halogen), where RPBE erred by 5%. RPBE has no dispersion term, so can put a state that dispersion binds, as it does a large adsorbed molecule, far too high. The methods' agreement is therefore also counted without it."], "members": [{"member": "O", "note": "Its own record lists a doubt. It counts from a form of the surface 0.26 eV below the prepared one.", "r²SCAN+rVV10": -0.21, "rev-vdW-DF2": -0.19, "RPBE": -0.02}, {"member": "F", "note": "Its own record lists a doubt. r²SCAN+rVV10 chose that product, and in RPBE the path's end is lower.", "r²SCAN+rVV10": -0.13, "rev-vdW-DF2": 0.01}, {"member": "Cl", "note": "Its own record lists a doubt.", "r²SCAN+rVV10": -0.18, "rev-vdW-DF2": -0.19, "RPBE": -0.04}, {"member": "Br", "note": "Its own record lists a doubt.", "r²SCAN+rVV10": -0.1, "rev-vdW-DF2": -0.2, "RPBE": -0.29}]}, {"quantity": "the desorption energy of the lowest adsorbed product found, in eV", "methods_and_checks": ["Plane-wave PAW DFT on slabs in the DFT code, with no zero-point terms. A learned potential proposed the structures, r²SCAN+rVV10 converged them, and any other method is a single point on those. This sort of step hasn't been checked against measurements. In a related check of 14 measured bonds of H, O, Cl and I atoms to metals, r²SCAN+rVV10 overbound by a mean 12% (28% in the four with a halogen), where RPBE erred by 5%. RPBE has no dispersion term, so can put a state that dispersion binds, as it does a large adsorbed molecule, far too high. The methods' agreement is therefore also counted without it."], "members": [{"member": "O", "note": "Its own record lists a doubt.", "r²SCAN+rVV10": 3.48, "rev-vdW-DF2": 2.84, "RPBE": 1.61}, {"member": "F", "note": "Its own record lists a doubt. r²SCAN+rVV10 chose that product, and in RPBE the path's end is lower.", "r²SCAN+rVV10": 3.02, "rev-vdW-DF2": 2.65, "RPBE": 1.48}, {"member": "Cl", "note": "Its own record lists a doubt.", "r²SCAN+rVV10": 3.72, "rev-vdW-DF2": 3.32, "RPBE": 1.86}, {"member": "Br", "note": "Its own record lists a doubt.", "r²SCAN+rVV10": 3.99, "rev-vdW-DF2": 3.55, "RPBE": 1.97}], "agreement": {"margin": 0.03, "all methods but RPBE": {"on_each_member's_sign": {"agree": 4, "disagree": 0}, "on_each_pair's_order": {"agree": 6, "disagree": 0}}, "all methods": {"on_each_member's_sign": {"agree": 4, "disagree": 0}, "on_each_pair's_order": {"agree": 6, "disagree": 0}}, "rev-vdW-DF2 against r²SCAN+rVV10": {"on_each_member's_sign": {"agree": 4, "disagree": 0}, "on_each_pair's_order": {"agree": 6, "disagree": 0}, "mean_difference": -0.463, "mean_absolute_difference_as_percent_of_the_mean_size": 13.0, "mean_absolute_difference_in_changes_between_members_as_percent_of_their_mean_size": 27.0}, "RPBE against r²SCAN+rVV10": {"on_each_member's_sign": {"agree": 4, "disagree": 0}, "on_each_pair's_order": {"agree": 6, "disagree": 0}, "mean_difference": -1.82, "mean_absolute_difference_as_percent_of_the_mean_size": 51.3, "mean_absolute_difference_in_changes_between_members_as_percent_of_their_mean_size": 46.0}}}, {"quantity": "the reaction energy, to the product in the gas, in eV", "methods_and_checks": ["Plane-wave PAW DFT on slabs in the DFT code, with no zero-point terms. A learned potential proposed the structures, r²SCAN+rVV10 converged them, and any other method is a single point on those. This sort of step hasn't been checked against measurements. In a related check of 14 measured bonds of H, O, Cl and I atoms to metals, r²SCAN+rVV10 overbound by a mean 12% (28% in the four with a halogen), where RPBE erred by 5%. RPBE has no dispersion term, so can put a state that dispersion binds, as it does a large adsorbed molecule, far too high. The methods' agreement is therefore also counted without it."], "members": [{"member": "O", "note": "Its own record lists a doubt. It counts from a form of the surface 0.26 eV below the prepared one.", "r²SCAN+rVV10": 3.27, "rev-vdW-DF2": 2.65, "RPBE": 1.59}, {"member": "F", "note": "Its own record lists a doubt.", "r²SCAN+rVV10": 2.89, "rev-vdW-DF2": 2.66, "RPBE": 1.71}, {"member": "Cl", "note": "Its own record lists a doubt.", "r²SCAN+rVV10": 3.54, "rev-vdW-DF2": 3.13, "RPBE": 1.83}, {"member": "Br", "note": "Its own record lists a doubt.", "r²SCAN+rVV10": 3.89, "rev-vdW-DF2": 3.34, "RPBE": 1.68}], "agreement": {"margin": 0.03, "all methods but RPBE": {"on_each_member's_sign": {"agree": 4, "disagree": 0}, "on_each_pair's_order": {"agree": 5, "disagree": 0, "too_close_to_tell": 1}}, "all methods": {"on_each_member's_sign": {"agree": 4, "disagree": 0}, "on_each_pair's_order": {"agree": 3, "disagree": 2, "too_close_to_tell": 1}}, "rev-vdW-DF2 against r²SCAN+rVV10": {"on_each_member's_sign": {"agree": 4, "disagree": 0}, "on_each_pair's_order": {"agree": 5, "disagree": 0, "too_close_to_tell": 1}, "mean_difference": -0.453, "mean_absolute_difference_as_percent_of_the_mean_size": 13.3, "mean_absolute_difference_in_changes_between_members_as_percent_of_their_mean_size": 40.1}, "RPBE against r²SCAN+rVV10": {"on_each_member's_sign": {"agree": 4, "disagree": 0}, "on_each_pair's_order": {"agree": 3, "disagree": 2, "too_close_to_tell": 1}, "mean_difference": -1.7, "mean_absolute_difference_as_percent_of_the_mean_size": 49.9, "mean_absolute_difference_in_changes_between_members_as_percent_of_their_mean_size": 95.4}}}]}